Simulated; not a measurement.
{"formula": "Ba5PdAu", "space_group": "C2/c", "property": "Mössbauer parameters", "of": {"nucleus": "197Au"}, "method": {"name": "r²SCAN", "program": "dft", "known_error": "Those of linear gold(I) were 11 to 38% too small, and those of square-planar gold(III) up to 1.9 mm/s off, most of all where the measured one is near zero. These runs use the DFT code's usual PAW data, as the ground state did."}, "notes": ["The hyperfine field rests on the calculated magnetic order, leaves out its orbital and dipolar parts, which can be as large, and isn't given as a value. It has hardly been tested at this nucleus, and may be several times off.", "Spin–orbit coupling is left out, which can move the gradients at and beside Au. In our tests it moved some heavy elements' by next to nothing, and Bi's in Bi₂Se₃ by over half.", "The gradients are those of the magnetic state, whose order, uneven filling of the orbitals or slight distortion can give a site a gradient or an asymmetry that the structure's symmetry forbids.", "The line was fitted to shifts from −1.47 to +2.45 mm/s, so one outside that range may be further off."], "caution": "The crystal's structure or ground state is in some doubt; see the notes after the results.", "values": {"sites": {"Au": {"isomer_shift_mm_per_s": null, "quadrupole_splitting_mm_per_s": -3.21, "Vzz_1e21_V_per_m2": -30.0, "asymmetry": 0.23, "Vzz_axis": "at 87° to its shortest bond (to Ba)", "contact_hyperfine_field_T": null}}}, "structure": {"cell": {"a": 12.245, "b": 10.265, "c": 12.046, "beta": 110.53}, "sites": [["Ba", "4e", 0, 0.739, 0.25], ["Ba", "8f", 0.1043, 0.315, 0.149], ["Ba", "8f", 0.188, 0.0388, 0.5084], ["Pd", "4c", 0.25, 0.25, 0], ["Au", "4e", 0, 0.0591, 0.25]], "relaxed_in": "r²SCAN", "starting_structure": "a calculated one from the Alexandria database"}, "ground_state": {"method": "r²SCAN", "program": "dft", "energy_above_hull_meV_per_atom": 81, "magnetic_order": "ferromagnetic", "kind_of_order_is_decided_in_this_method": false}, "notes_on_the_results": {"notes": ["The parameters are for atoms at rest. Velocities are for the γ ray of 77.3 keV. The splitting has the sign of eQVzz, for the ground level's tabulated quadrupole moment Q of +547 mb (Stone, IAEA, INDC(NDS)-0833, 2021).", "At Au the isomer shift comes out as +7.97 mm/s.", "At Au the calculation gives a contact hyperfine field of −36.9 T, counted as positive along the crystal's net spin moment.", "By Löwdin's projections in the DFT code, Au's d orbitals hold 9.70 electrons, and dxy + dx²−y² − (dxz + dyz)/2 − dz² is −0.03, with z along the axis of Vzz. These counts move charge from anions to cations, so they compare only between sites with like neighbours, and to about 0.03 electron. A positive imbalance makes Vzz more positive, but uneven p orbitals, which aren't counted, often outweigh it.", "The isomer shift is against a source in Pt, from the density at the nucleus by a straight line that is fitted to the measured shifts of 12 sites. It misses those by nearly a fifth of their range, so the shift isn't given as a value.", "The remaining notes are on the crystal's structure and ground state.", "The magnetic order is undecided, since a rougher run with opposed spins, which are slight within the atomic spheres, ended near or below parallel spins and wasn't followed up. DFT often gives a metal weak moments that the real one lacks, so this one's may not be real."]}, "run_times": {"this_property": ["r²SCAN single point with electric field gradients (14 atoms, 300 k-points, spin-polarised): 3.6 min on 16 vCPUs (Intel Xeon).", "r²SCAN single point with electric field gradients on a coarser k-mesh as a check (14 atoms, 128 k-points, spin-polarised): 3.4 min on 16 vCPUs (Intel Xeon).", "r²SCAN single point (14 atoms, 128 k-points, spin-polarised): 3.0 min on 16 vCPUs (Intel Xeon).", "Together these used 2.7 vCPU-hours."]}}